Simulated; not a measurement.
{"formula": "Sr2AcNbO6", "space_group": "P2_1/c", "property": "relaxed structure and formation energy", "method": {"name": "r²SCAN", "program": "dft", "known_error": "On oxides and halides in our tests, it missed measured formation enthalpies by 0.07 eV per atom and volumes by 1% on average."}, "notes": ["A learned potential took the relaxation's first steps, and DFT finished it. No distortion of lower symmetry was looked for, except any that an order of spins or orbitals brings, so the crystal may be unstable against one.", "The values with spin–orbit coupling rest on a further run, with no atom moved. All the others leave it out.", "The hull is built from a list of measured and predicted phases of these elements, in the same method. Most of those were relaxed by a learned potential and then loosely by DFT, which in a few left the potential's cell as it was.", "In our tests the cohesive energies of 22 transition metals missed by 0.4 eV per atom on average, and a compound carries its elements' errors in proportion.", "A label such as O1 counts that element's sites, in the structure's order.", "The formation energy is relative to fcc Sr (ferromagnetic in r²SCAN, unlike the real metal; the moments lower that metal by about 8 meV per Sr atom), fcc Ac, bcc Nb and O₂ molecules.", "Our list of phases has no other structure of this formula, so none was compared.", "Actinium has no stable isotope, so this crystal is radioactive.", "In a wide-gap oxide of Ti, V, Nb, Ta, Mo or W, the gap in r²SCAN is typically 0 to 15% below the measured edge of absorption, by our tests."], "values": {"formation_energy_eV_per_atom": -3.246, "energy_above_hull_meV_per_atom": 41, "cohesive_energy_eV_per_atom": 6.31, "band_gap_eV": 3.73, "gap_is_direct": false, "least_direct_gap_eV": 3.96, "density_g_per_cm3": 6.31, "volume_Å3_per_atom": 15.56, "magnetic_order": "none", "formation_energy_with_spin_orbit_eV_per_atom": -3.246, "band_gap_with_spin_orbit_eV": 3.71, "least_direct_gap_with_spin_orbit_eV": 3.78, "dimensions_of_bonding": 3, "is_polar": false, "nearest_neighbours_Å": {"Nb–O": 2.0, "Ac–O": 2.45, "Sr–O": 2.49}, "neighbours": {"Sr": "8 O at 2.49 to 3.18 Å [1 more O at 3.58 Å]", "Ac": "6 O (2 at 2.45, 2 at 2.49 and 2 at 2.50 Å) [AcO₆ octahedron, angles 84 to 96°]", "Nb": "6 O (2 at 2.00, 2 at 2.01 and 2 at 2.02 Å) [NbO₆ octahedron]", "O1": "1 Nb at 2.01 Å, 2 Sr at 2.49 and 2.58 Å and 1 Ac at 2.49 Å", "O2": "1 Nb at 2.00 Å, 1 Ac at 2.45 Å and 3 Sr (1 at 2.49, 1 at 2.90 and 1 at 2.98 Å)", "O3": "1 Nb at 2.02 Å, 1 Ac at 2.50 Å and 3 Sr (1 at 2.52, 1 at 2.75 and 1 at 3.18 Å)"}, "shortest_distances_of_other_pairs_Å": {"Sr–Ac": 3.48, "Sr–Nb": 3.54}, "lowest_mixture_of_other_formulas": [{"formula": "Sr4Nb2O9", "space_group": "P6_3/m", "share_of_atoms": 0.75, "formation_energy_eV_per_atom": -3.182, "structure_is_from": "the Materials Project"}, {"formula": "Ac2O3", "space_group": "P-3m1", "share_of_atoms": 0.25, "formation_energy_eV_per_atom": -3.6, "structure_is_from": "the Materials Project"}], "energy_above_that_mixture_meV_per_atom": 41}, "structure": {"cell": {"a": 5.918, "b": 6.173, "c": 10.35, "beta": 124.59}, "sites": [["Sr", "4e", 0.2589, 0.049, 0.7444], ["Ac", "2a", 0, 0, 0], ["Nb", "2d", 0.5, 0, 0.5], ["O", "4e", 0.1705, 0.0539, 0.28], ["O", "4e", 0.2735, 0.6747, 0.0488], ["O", "4e", 0.4009, 0.2312, 0.0698]], "relaxed_in": "r²SCAN", "before_relaxation": {"source": "a calculated one from the Alexandria database", "space_group": "P2_1/c", "cell": {"a": 5.973, "b": 6.221, "c": 10.443, "beta": 124.52}, "sites": [["Sr", "4e", 0.2593, 0.0483, 0.7446], ["Ac", "2a", 0, 0, 0], ["Nb", "2d", 0.5, 0, 0.5], ["O", "4e", 0.1685, 0.0526, 0.2784], ["O", "4e", 0.2737, 0.677, 0.0498], ["O", "4e", 0.3978, 0.2294, 0.0691]]}}, "notes_on_the_results": {"notes": ["Through its 8 O, Sr shares faces with 1 Ac and 1 Nb, edges with 4 Sr, 2 Ac and 2 Nb, and corners with 6 Sr, 1 Ac and 1 Nb. Through its 6 O, Ac shares faces with 2 Sr, edges with 4 Sr, and corners with 2 Sr and 6 Nb. Through its 6 O, Nb shares faces with 2 Sr, edges with 4 Sr, and corners with 2 Sr and 6 Ac.", "The relaxed crystal is itself among the listed phases, one built by analogy with a form of Sr₂YNbO₆.", "No moments survive from a start with parallel spins.", "The band gap is indirect, from the zone-boundary point k = (0.5, 0, 0) to Γ. The least direct gap lies at Γ. Here k is in the reciprocal axes of the conventional cell."]}, "run_times": {"relaxation_and_ground_state": ["The learned potential PET-MAD, first guess at the structure, which DFT may not use (20 atoms): 9 s on 4 vCPUs (AMD EPYC).", "r²SCAN single point, 2 runs (20 atoms): 12 s (24 k-points) and 47 s (36 k-points, spin-polarised) on 4 vCPUs (Intel Xeon).", "r²SCAN single point (20 atoms, 126 k-points): 17 s on 16 vCPUs (Intel Xeon).", "r²SCAN relaxation (20 atoms, 36 k-points, 7 steps): 42 s on 16 vCPUs (Intel Xeon).", "r²SCAN single point with band energies, 2 runs (20 atoms, 36 k-points): 12 s (bands at 25 k-points) and 26 s (bands at 94 k-points) on 16 vCPUs (Intel Xeon).", "r²SCAN+SOC single point with band energies (20 atoms, 24 k-points, bands at 13 k-points): 93 s on 16 vCPUs (Intel Xeon).", "Together these used 55 vCPU-minutes."]}}